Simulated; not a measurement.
{"formula": "Tl3AmS3", "space_group": "P2_1/m", "property": "band gap", "method": {"name": "HSE06, without phonons or spin–orbit coupling", "program": "our DFT code", "known_error": "We have no test on such magnets, and in our tests on four magnetic dioxides of actinides HSE06 missed the measured gap by 0.3 eV on average."}, "notes": ["The least direct gap is taken within one spin.", "With americium this gap may depend on the code: in our one test, of its diiodide, VASP's was 0.4 eV narrower than our DFT code's.", "Spin–orbit coupling, which is left out, may narrow this gap.", "In our tests on 202 insulators with thallium, it took 0.15 eV off the gap in the median, and up to 1.0.", "HSE06's band edges were sought on its k-mesh, at points where the ground state's bands lie at or near their edges, and where its own levels pointed to a narrower gap. So a place that symmetry doesn't fix is usually taken from those bands, and is only rough.", "HSE06 with spin–orbit coupling isn't set up here for magnets.", "Coordinates of k are in the reciprocal axes of the conventional cell.", "The remaining notes are on the crystal's structure and ground state.", "Nearly all the compounds of Am from which the hull is built are copies of like elements' compounds, so a missing competing phase is likelier than usual.", "A partly filled 5f shell has several states in r²SCAN, and a calculation can end in one that is up to 0.1 eV per atom above the lowest, with another gap and another ranking of the magnetic orders. In our tests against measurement, r²SCAN bound trivalent americium too weakly, by about 0.8 eV for each Am atom, and tetravalent by 0.4. So it can make americium divalent where it really isn't.", "The ground state's moments on americium are the spins alone, without the orbital moments that spin–orbit coupling brings. In trivalent americium, the usual kind, the orbital moment cancels the spin, so americium may really have no moment.", "r²SCAN puts the filled 5f levels of americium too high and the empty ones too low, which can close a gap, and then makes its magnetic order unreliable.", "r²SCAN+rVV10 can give a metal moments that are too large, or that the real one lacks, and can choose the wrong order."], "caution": "The crystal's structure or ground state is in some doubt; see the notes after the results.", "values": {"band_gap_eV": 1.35, "gap_type": "between opposite spins", "valence_top_at": "zone-boundary point k = (0.5, 0, −0.5)", "conduction_bottom_at": "near k = (0, 0.47, 0)", "least_direct_gap_eV": 1.55, "least_direct_gap_at": "zone-boundary point k = (0.5, 0, −0.5)", "band_gap_with_spin_orbit_eV": null}, "structure": {"cell": {"a": 8.516, "b": 4.103, "c": 11.742, "beta": 96.66}, "sites": [["Tl", "2e", 0.1089, 0.25, 0.3538], ["Tl", "2e", 0.1745, 0.25, 0.857], ["Tl", "2e", 0.6621, 0.25, 0.8818], ["Am", "2e", 0.615, 0.25, 0.3824], ["S", "2e", 0.1644, 0.25, 0.6057], ["S", "2e", 0.5829, 0.25, 0.1453], ["S", "2e", 0.6058, 0.25, 0.6176]], "relaxed_in": "r²SCAN+rVV10", "starting_structure": "a guess, made by putting other elements into another crystal's structure, with its cell estimated from like compounds, by learned potentials and a fit to DFT's volumes"}, "ground_state": {"method": "r²SCAN+rVV10", "program": "our DFT code", "energy_above_hull_meV_per_atom": 4, "band_gap_eV": 0.0, "band_gap_with_spin_orbit_eV": 0.0, "magnetic_order": "ferromagnetic", "kind_of_order_is_decided_in_this_method": false}, "notes_on_the_results": {"notes": ["The valence top is in the majority spin, and the conduction bottom in the other.", "The structure was relaxed as a metal's, since r²SCAN+rVV10 leaves it no gap.", "The remaining notes are on the crystal's structure and ground state.", "The magnetic order is undecided, since the lowest states are too close to rank with confidence."]}, "run_times": {"this_property": ["Our DFT code, HSE06 single point with band energies, 2 runs (14 atoms, 48 k-points, bands at 12 k-points, spin-polarised): 8.4 to 20 min each on 32 vCPUs (Intel Xeon).", "Our DFT code, PBEsol+U single point, 2 runs (14 atoms, 8 k-points, spin-polarised): 17 s to 2.9 min each on 4 vCPUs (Intel Xeon).", "Our DFT code, PBEsol+U search for the lowest filling of the orbitals (14 atoms, 8 k-points, spin-polarised, light settings): 3.6 min on 4 vCPUs (Intel Xeon).", "Together these used 16 vCPU-hours."]}}